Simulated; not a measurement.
{"formula": "Bi2TeSe2", "space_group": "R-3m", "property": "pair of antisites", "of": {"defect": "Bi and Te on each other's sites", "charge": 0}, "method": {"name": "r²SCAN+rVV10 supercell, relaxed in a fixed cell", "program": "dft", "known_error": "It wasn't checked against measurement; in seven tests a larger cell changed it by up to 0.34 eV, and may change it by more where the two atoms aren't neighbours or leave their sites."}, "notes": ["Two nearby atoms of unlike elements, from among Bi and Te, were exchanged in a supercell of 60 atoms that repeats every 12.7 Å, and all atoms were relaxed in the fixed cell.", "Only the neutral defect was calculated, though in a crystal with a gap a charged one may cost less.", "The values leave out spin–orbit coupling.", "The remaining notes are on the crystal's structure and ground state.", "The ground state's two gaps alone don't show whether spin–orbit coupling has inverted the bands.", "Without spin–orbit coupling, the gap in r²SCAN+rVV10 of a compound of Pb, Bi or Po can be far wider than the real one, as it is in PbTe and Bi₂Te₃.", "With spin–orbit coupling a gap in r²SCAN+rVV10 is usually too narrow, unless the bands are inverted, so it needn't be nearer the real one than the gap without."], "caution": "The crystal's structure or ground state is in some doubt; see the notes after the results.", "values": {"energy_to_exchange_two_nearby_atoms_eV": 2.27}, "structure": {"cell": {"a": 4.236, "c": 29.873}, "sites": [["Bi", "6c", 0, 0, 0.4043], ["Te", "3a", 0, 0, 0], ["Se", "6c", 0, 0, 0.2122]], "relaxed_in": "r²SCAN+rVV10", "starting_structure": "a calculated one from the Materials Project"}, "ground_state": {"method": "r²SCAN+rVV10", "program": "dft", "energy_above_hull_meV_per_atom": 41, "magnetic_order": "none"}, "notes_on_the_results": {"notes": ["The pair is Bi–Te (3.24 Å), whose exchange takes 2.27 eV.", "The mean distance to the atoms that were nearest to each site goes from 2.87 to 2.93 Å with Te on Bi's site (3 Se, which end at 2.75 to 3.28 Å) and from 3.24 to 3.20 Å with Bi on Te's site (1 Te and 5 Bi, which end at 2.96 to 3.39 Å).", "The crystal's gap in r²SCAN+rVV10 is 0.99 eV, and the swap leaves no level deep in it, and no free electrons or holes.", "A learned potential (PET-OMat) gave DFT its first guess, and found no other low minimum by pushing the atoms around this pair, leaving aside any in which it goes back.", "The remaining notes are on the crystal's structure and ground state.", "Another structure of this formula, one from the Materials Project in space group R3m, lies 40 meV per atom below the crystal."]}, "run_times": {"this_property": ["The learned potential PET-OMat, relaxations of a supercell with an antisite pair (60 atoms, 1 defect position): 28 s on 16 vCPUs (AMD EPYC).", "r²SCAN+rVV10 relaxation in a fixed cell, 2 runs (60 atoms, 9 k-points): 79 s (5 steps) and 1.8 min (6 steps) on 16 vCPUs (AMD EPYC).", "r²SCAN+rVV10 single point, 3 runs (60 atoms): from 81 s (9 k-points, spin-polarised) to 1.9 min (3×3×3 k-mesh) on 16 vCPUs (AMD EPYC), summing to 5.0 min.", "r²SCAN+rVV10 single point, 2 runs (5 atoms): 9 s (108 k-points) and 16 s (324 k-points) on 4 vCPUs (AMD EPYC).", "Together these used 2.3 vCPU-hours.", "Its runs, timed or not, include those on the perfect crystal."]}}